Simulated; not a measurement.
{"formula": "CoSbSe", "space_group": "Pmn2_1", "property": "Mössbauer parameters", "of": {"nucleus": "121Sb"}, "method": {"name": "r²SCAN", "program": "dft", "known_error": "In our tests its isomer shifts missed 16 measured ones by 0.5 mm/s on average, and its quadrupole couplings missed 83 measured ones of various elements, three of them Sb's, by 10% in the median."}, "notes": ["The parameters are for atoms at rest. Velocities are for the γ ray of 37.13 keV. The coupling is eQVzz, for the ground level's tabulated quadrupole moment Q of −543 mb (Stone, IAEA, INDC(NDS)-0833, 2021).", "The isomer shift is against InSb, from the density at the nucleus by a straight line that is fitted to the measured shifts of 16 sites. In our tests that line put InSb itself at +0.47 mm/s, and not at zero. How well it ranks similar crystals hasn't been tested.", "Spin–orbit coupling is left out, which can move the gradients at and beside Sb. In our tests it moved some heavy elements' by next to nothing, and Bi's in Bi₂Se₃ by over half."], "values": {"sites": {"Sb": {"isomer_shift_mm_per_s": -0.59, "quadrupole_coupling_mm_per_s": -15.77, "Vzz_1e21_V_per_m2": 36.0, "asymmetry": 0.18, "Vzz_axis": "towards a neighbouring Se"}}}, "structure": {"cell": {"a": 3.717, "b": 5.009, "c": 5.981}, "sites": [["Co", "2a", 0, 0.2342, 0], ["Sb", "2a", 0, 0.4699, 0.3668], ["Se", "2a", 0, 0.0393, 0.6338]], "relaxed_in": "r²SCAN", "starting_structure": "a calculated one from the Open Quantum Materials Database"}, "ground_state": {"method": "r²SCAN", "program": "dft", "energy_above_hull_meV_per_atom": 0, "magnetic_order": "none"}, "notes_on_the_results": {"notes": ["By Löwdin's projections, Sb's valence shell holds 1.71 s and 3.17 p electrons, of which the p orbital along the axis of Vzz holds 0.84 electrons, and the two across it 1.17 each on average. These counts move charge from anions to cations, so they compare only between sites with like neighbours, and to about 0.03 electron. In our tests such counts followed large changes of a gradient, but not always those of about 10%. In a few test crystals an s electron was worth about −19 mm/s of shift, and a p electron +1."]}, "run_times": {"this_property": ["r²SCAN single point with electric field gradients (6 atoms, 3,456 k-points): 35 s on 16 vCPUs (AMD EPYC).", "r²SCAN single point with electric field gradients (6 atoms, 1,664 k-points): 61 s on 4 vCPUs (AMD EPYC).", "r²SCAN single point (6 atoms, 756 k-points): 45 s on 4 vCPUs (AMD EPYC).", "Together these used 16 vCPU-minutes."]}}